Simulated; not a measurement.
{"formula": "NaSc3(H2PO3)6(HPO3)2", "space_group": "P-1", "property": "elastic stiffness", "method": {"name": "r²SCAN, from the stresses under strains of about 1% with the atoms relaxed, at 0 K", "program": "dft", "known_error": "In our tests of r²SCAN on semiconductors and insulators without moments, the bulk modulus was typically 6% from the measured one (167 crystals), and the shear modulus 4%, mostly too high (57)."}, "notes": ["The constants are the independent ones, in Voigt's notation, with x along a and y in the plane of a and b.", "The first three moduli are a polycrystal's, as Hill's means of Reuss's and Voigt's bounds, and they give the sound speeds and the Debye temperature. The hydrostatic bulk modulus is a single crystal's, in the limit of zero pressure. The minimum conductivity is Cahill's estimate of what vibrations alone would carry in the same solid fully disordered, at high temperature, and isn't the crystal's.", "An elastically stable crystal can still have unstable vibrations.", "The remaining notes are on the crystal's structure and ground state.", "The gap in r²SCAN is typically 20 to 30% too narrow, by our tests."], "caution": "Some of these results are doubtful; see the notes after them.", "structure": {"cell": {"a": 7.393, "b": 9.638, "c": 9.579, "alpha": 115.37, "beta": 100.85, "gamma": 101.48}, "sites": [["Na", "1a", 0, 0, 0], ["Sc", "1g", 0, 0.5, 0.5], ["Sc", "2i", 0.4956, 0.7638, 0.2209], ["H", "2i", 0.0318, 0.4435, 0.8795], ["H", "2i", 0.0533, 0.9244, 0.3976], ["H", "2i", 0.1433, 0.2018, 0.3391], ["H", "2i", 0.2387, 0.2881, -0.011], ["H", "2i", 0.2689, 0.7881, 0.9396], ["H", "2i", 0.4773, 0.4068, 0.3123], ["H", "2i", 0.5033, 0.8596, 0.8011], ["P", "2i", 0.2045, 0.4747, 0.8424], ["P", "2i", 0.215, 1.0047, 0.3749], ["P", "2i", 0.2989, 0.4205, 0.2503], ["P", "2i", 0.3192, 0.8775, 0.772], ["O", "2i", 0.1319, 0.0872, 0.2759], ["O", "2i", 0.1541, 0.4582, 0.6741], ["O", "2i", 0.1736, 0.4027, 0.3532], ["O", "2i", 0.1893, 0.7362, 0.6114], ["O", "2i", 0.2017, 0.2674, 0.0747], ["O", "2i", 0.2477, 0.8777, 0.918], ["O", "2i", 0.2875, 0.8795, 0.2636], ["O", "2i", 0.2979, 0.3501, 0.8541], ["O", "2i", 0.3307, 0.6488, 0.9702], ["O", "2i", 0.3328, 0.5715, 0.2355], ["O", "2i", 0.3369, 0.0425, 0.7882], ["O", "2i", 0.3563, 0.1347, 0.5355]], "relaxed_in": "r²SCAN", "starting_structure": "a calculated one from the Materials Project"}, "values": {"bulk_modulus_GPa": 30.4, "shear_modulus_GPa": 18.2, "young_modulus_GPa": 45.5, "poisson_ratio": 0.25, "elastically_stable": true, "elastic_constants_GPa": {"C11": 30.7, "C12": 21.1, "C13": 22.5, "C22": 93.0, "C23": 15.4, "C33": 83.4, "C44": 27.1, "C55": 18.0, "C66": 18.0, "C14": -1.7, "C15": -7.2, "C16": -6.9, "C24": 15.7, "C25": -3.6, "C26": -7.2, "C34": 1.5, "C35": 8.0, "C36": -4.6, "C45": -3.5, "C46": 1.3, "C56": 1.2}, "density_g_per_cm3": 2.32, "hydrostatic_bulk_modulus_GPa": 24.6, "bulk_modulus_bounds_GPa": [24.6, 36.1], "shear_modulus_bounds_GPa": [13.9, 22.5], "universal_anisotropy_index": 3.6, "bulk_over_shear_modulus": 1.67, "young_moduli_along_x_y_z_GPa": [15.0, 66.1, 54.4], "linear_compressibilities_along_x_y_z_per_TPa": [35.5, 4.01, 1.14], "longitudinal_sound_speed_km_per_s": 4.85, "transverse_sound_speed_km_per_s": 2.8, "mean_sound_speed_km_per_s": 3.11, "debye_temperature_K": 410, "minimum_lattice_thermal_conductivity_W_per_m_K": 1.1}, "ground_state": {"method": "r²SCAN", "program": "dft", "energy_above_hull_meV_per_atom": 0, "magnetic_order": "none"}, "notes_on_the_results": {"notes": ["The crystal is so anisotropic that its polycrystal's moduli are only a rough guide."]}, "run_times": {"this_property": ["r²SCAN relaxation in a fixed cell for the elastic constants, 13 runs (50 atoms, 36 k-points): from 44 s (2 steps) to 2.2 min (7 steps) on 16 vCPUs (Intel Xeon), summing to 18 min."]}}